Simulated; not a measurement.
{"film": "Rh", "face": "Rh(111)", "precursor": "Rh(acac)(cod)", "co_reactants": ["H2O2"], "abbreviations": {"Hacac": "acetylacetone (enol), C5H8O2", "acac": "acetylacetonate, C5H7O2", "cod": "1,5-cyclooctadiene, C8H12"}, "about": "A calculated cycle of thermal atomic layer deposition (ALD), in growth on one face of the film itself, so it says nothing of nucleation on another material. Its values are calculated, and use a measurement only where they say so. The precursor and the process may never have been tried, and volatility wasn't calculated. * marks an adsorbed species, (g) a gas and (s) a solid. Formulas show which atoms are joined, and no multiple bonds.", "caveat": "In rev-vdW-DF2's tests of this slab with Cl, CO and an adatom, a finer k-mesh than the energies' moved an energy of adsorption by up to 0.01 eV (0.6%), a wider cell (where the site was the same) by 0.04 eV (2.1%), and more held layers by 0.06 eV (3.0%), where the percentages are of those energies' mean size. The clean slab has no moment in rev-vdW-DF2, but r²SCAN+rVV10 has a magnetic state that is 3 meV an atom lower, which isn't used.", "series": ["Thermal ALD on Rh(111) with H2O2, in which the metal's precursor changes", "Thermal ALD on Rh(111) from Rh(acac)(cod), in which the co-reactant changes", "Thermal ALD from Rh(acac)(cod) and H2O2, in which the film or its face changes"], "conditions": "Rh(acac)(cod) at 10 Pa for 2 s, then H2O2 at 100 Pa for 10 s, each followed by 5 s in vacuum.", "method": {"slab": "The slab was cut from the crystal at rev-vdW-DF2's lattice (a = 3.811 Å), and is 6.6 Å thick, with its lowest 50% of atoms held.", "dft": "Plane-wave PAW DFT in our DFT code. Each adsorbed fragment and each step was calculated alone on a slab about 11 to 14 Å wide. Learned potentials proposed poses and paths, and rev-vdW-DF2 gave the structures and the adsorbates' harmonic vibrations. r²SCAN+rVV10, optB88-vdW and RPBE are single points on those. optB88-vdW is close kin to rev-vdW-DF2, so their agreement shows little. RPBE has no dispersion, and can leave a molecule unbound on those structures, which acts as a false barrier to its landing, so its kinetics means little for bulky precursors.", "network": "The steps were listed by rule: the loss of each ligand, the scissions of small fragments, chosen transfers of H and of ligands, and the ways to volatile products. A step outside that list may be faster. A metal complex or silane that any of our cycles doses is taken only in the pose in which it lands, even where a step makes it on the face. Some have a form that is lower by 0.2 to about 2 eV, so such a step can be far too slow. A larger ligand breaks down only by the one or two routes that a rough search with the learned potential PET-MAD found easiest, and takes H in one order. That choice matters: for one Ru precursor, adding other cycles' carbon fragments cut the growth 7 to 600 times, and the precursor's own deposition thousands of times.", "rates": "Harmonic transition-state theory, on the adsorbates' own modes less a saddle's lowest, with those under 50 cm⁻¹ raised to that, and ideal gases with their full entropy. There's no tunnelling, and equivalent paths count once. Diffusion and a molecule's landing in its adsorbed state are assumed to have no barrier. An atom joins or leaves a solid, with no barrier, as a bare adatom. On a flat face a lone one usually lies well above the solid, so the last ligand may leave more easily at a real step or island. A metal atom can also do so with one of the face's O, as at a kink, and in a further run with one halogen. Either can give etching, which may or may not be real. Where DFT's layers of a compound film's own elements, or of Al or Zn, gather into islands, atoms also pass straight between those and the solids, which can speed etching as well as growth, though a step's values are a lone adatom's. Other atoms first have to leave theirs.", "simulation": "Our own mean-field rate equations, with 15 sites a nm² and nothing fitted to measurements, ran from the clean face for up to 100 cycles. Residues can go on building up for thousands, so even a growth that isn't marked as still changing may later fall, or stop. By-products never return, one with a metal, Si or B but no C or H leaves no faster than its vapour pressure in that functional allows (where it isn't also a reactant, and the calculated solids and 100 Pa of O2 can make it up; RPBE's is often many powers of ten above the others', and can give false etching), and the face keeps its structure. In a cycle, residues stay on top and block the face, and a solid that their chemical potentials favour is only noted. The precursor was also run by itself, on the steps that all its cycles on this face share, and once more with its metal's carbides, nitrides, oxides and phosphides free to grow and one atomic layer of the film within reach. Any carbon of its own can also become graphite, with no barrier, in a third such run, and in no other. In those three its own O, and its N except on a nitride, are crowded as its other fragments are. No other solid has a surface of its own, so the model can miss the growth of an oxide that ends a real window. The cycles ended sooner only where they repeated exactly, or were very slow to integrate. Any others are marked as still changing if their deposit varied by over 5% plus 0.005 atoms a nm² in the last 30, unless they swing. A swing's mean can depend on the time steps. Bare foreign adatoms that are under 1e-20 a site name no solid, unless the face also holds islands of them, or bare carbon chains.", "crowding": "A fragment's binding weakens as in DFT's layers of it, or of one with the same two or more atoms other than H, and steeply beyond the densest, which a small cell can make too sharp for a large ligand. Any other, and NH3, is raised by the layer's spreading pressure times its van der Waals footprint, and if it's volatile by at most its binding. Any attraction in DFT's layers is left out, unless single atoms gather into islands. A gas with a calculated vapour pressure counts as volatile above 1e-4 Pa, a sharp switch that can itself start or stop the growth. Only this cycle's own layers lend their curves, so another cycle on this face may crowd the same fragment differently. A molecule that may lie on top of the layer takes almost no room, so one that evaporates slowly can pile up past a layer. A metal complex's saddle is raised as its reactants are, and any other by the mean of its two sides. There are no hydrogen bonds between unlike species, so NH3 and H2O are hindered too much. In 5678 of our rev-vdW-DF2 calculations of a fragment or a saddle in a layer of another, made after this rule was chosen, the mean rise was 0.52 eV, and 0.80 eV by this rule, whose mean error was 0.50 eV (77% of the rises' mean size). 40% of those layers were of O, CO, Cl or F, and 75% on pure metals. A full layer can jam, since a step's products need their whole size in it, which can give a false lack of growth. Growth can be very sensitive to those sizes: making one residue 7% smaller cut one cycle's a hundredfold, and giving fragments that differ only in H their own sizes, in place of one, moved some onsets by over 200 K, in several functionals alike. The model also assumes that H crowds only H, that bare metal atoms crowd only each other, that a co-reactant's own O, N, halogen, Si, B, Al or Zn species crowd only each other (but for O beside a halide or oxide precursor), and that all the rest crowd each other. In DFT's layers those groups do crowd each other. The assumption stands in for a real layer's defects and for reactions on top of it, so the groups' amounts can add up to more than a real face holds. One further run has a single group. Where a layer was calculated in two cells, and its lone fragment binds more strongly in the wider one than in the narrower, that gain counts as part of the crowding here, also for the fragments that take its curve, and so isn't in the printed steps."}, "checks_against_measurements": ["This model missed our pass mark against published processes (70% of each outcome right, and temperatures within 50 K, better than guessing their median and 75% in order). So did an earlier version, whose cases guided its changes. It ran at its own doses, on flat faces, and is fitted to no case, but wasn't built blind to any. Growth counted, self-limited or not, at any temperature that the paper tried, unless one foreign solid stayed favoured. The figures are rev-vdW-DF2's. Its new cases are too few for a pass. Of 6 processes that grew the metal, it grew it in 3, but all of those are just old cases with one more dose. In 6 that grew an oxide or a nitride, it grew no metal, but nothing else either. For 7 precursors, its temperatures of decomposition were a mean 219 K from the published ones (42% of the absolute temperature; +162 K with its sign), or 120 K (23%; +40 K) if their carbon can become graphite, against 85 K for guessing their median. Many of the published ones are only upper bounds, and one is disputed. On the old cases, which are no test of the changes, it grew the metal in 19 of the 24 that did (RPBE in 4, and rev-vdW-DF2 in 2 if every adsorbate crowds every other), and wrongly in 3 of the 11 that didn't. It was off by 78 K (16%; +58 K) in 18 lowest reported temperatures of growth, against 47 K for guessing, and by 267 K (50%; +255 K) in 8 of decomposition, or 126 K (24%; +37 K) with graphite, against 86 K. Temperatures outside 50 to 650 °C count as those ends, and without graphite 9 of the 15 precursors didn't decompose below 650 °C. Most of the processes that grew the metal burn the ligands of Ru, Rh or Ir, and none confirms the model's growth from a chloride, or of a silicide or an aluminide.", "Against the tabulated enthalpies of 26 whole reactions of 12 precursors (halides, carbonyls and RuO₄), for each molecule of precursor, the mean absolute error was 1.57 eV (47% of the mean size) in rev-vdW-DF2, 1.59 (47%) in r²SCAN+rVV10, 1.94 (57%) in optB88-vdW and 1.76 (52%) in RPBE. Every one was too far uphill in every method, so the methods' spread doesn't show this error. VASP repeated three of them in all but RPBE, and was a further 0.05 to 0.36 eV uphill (2% to 13% of the error). In rev-vdW-DF2, 93 differences between them of over 0.3 eV (5.1 on average) were 15% off, and 95% had the right sign. So rev-vdW-DF2 missed our pass mark (0.5 eV and 15%). For 3 that burn two precursors' ligands, the mean absolute error was 5.53 eV (8.9% of the mean size) in rev-vdW-DF2, 4.46 (7.1%) in r²SCAN+rVV10, 5.67 (9.1%) in optB88-vdW and 4.88 (7.8%) in RPBE. So rev-vdW-DF2 missed our pass mark (the same).", "Against 15 barriers of small molecules on Ru, Rh, Ir and NiAl, derived from measurements (three are those of functionals that match molecular beams, one of them RPBE), the mean absolute error was 0.41 eV (46% of the mean size) in rev-vdW-DF2, 0.50 (55%) in r²SCAN+rVV10, 0.35 (39%) in optB88-vdW and 0.16 (18%) in RPBE. On average rev-vdW-DF2 put the 7 from the gas 0.56 eV (77%) too low, the 5 splittings on the surface 0.29 eV (31%) too low and the 3 recombinations 0.28 eV (22%) too high. In rev-vdW-DF2, 29 differences between them of over 0.2 eV (0.87 on average) were 58% off, and 86% had the right sign. So rev-vdW-DF2 missed our pass mark (0.2 eV and 25%, with differences under 50% off and 85% right in sign). RPBE met it. Trends between faces are barely tested. No measured case had a halogen, a precursor or a large ligand, or was on Mo or a silicide.", "Against 9 binding energies of H, O and small molecules on Ru, Rh and Ir, derived from measurements, the mean absolute error was 0.33 eV (29% of the mean size) in rev-vdW-DF2, 0.49 (43%) in r²SCAN+rVV10, 0.33 (29%) in optB88-vdW and 0.29 (25%) in RPBE. In rev-vdW-DF2, all of them were too strong. RPBE's error is mostly that of NH₃ and two alkanes, which it binds too weakly or not at all. In rev-vdW-DF2, 7 differences between them of over 0.2 eV (0.61 on average) were 25% off, and 100% had the right sign. So rev-vdW-DF2 missed our pass mark (0.2 eV and 25%, with differences under 50% off and 85% right in sign). Trends between faces are barely tested. No measured case had a halogen, a precursor or a large ligand, or was on Mo or a compound."], "this_network": {"fragments": 111, "steps": {"with a saddle": 191, "with no saddle on their lowest proposed path": 1, "with an estimated top": 10, "left out for want of a value": 1}, "layers": 12, "left_out": ["CH2* + O* → CH* + OH*"]}, "how_steps_are_given": "Each functional's list is the reaction energy and the barrier (electronic, in eV), and log10 of the rate constant per second at 200, 300 and 400 °C. All are for the bare face, and count from reactants that lie apart, so crowding changes them. A rate is the constant times each reactant's coverage, and a landing's is for one site at its dose's pressure. The bonds and the prefactor are rev-vdW-DF2's, and the prefactor goes with the electronic barrier at 300 °C. The lists of fastest steps rank only scissions, chosen transfers and desorption, and not additions or most other reverse steps, which may be faster.", "cycle": {"simulation": "rev-vdW-DF2's at 325 °C", "outcome": "self-limited growth", "its last cycle's balance for each Rh atom, to two figures, without traces but with side reactions, which an endless supply of gas can make huge": "Rh(acac)(cod)(g) + 66 H2O2(g) → Rh(s) + 13 CO2(g) + 0.35 CO(g) + 7 H2(g) + 20 O2(g) + 69 H2O(g)", "route": "One closed route along that cycle's net flows, for one unit of Rh. Others run beside it, so its net reaction needn't be the balance.", "net": {"reaction": "Rh(acac)(cod)(g) + 67/2 H2O2(g) → Rh(s) + 13 CO2(g) + 43 H2O(g)", "electronic energy, and free energy at 200, 300 and 400 °C with each gas at 1 bar, in eV": {"rev-vdW-DF2": [-103.02, -117.97, -120.92, -123.78], "r²SCAN+rVV10": [-106.55, -121.51, -124.45, -127.32], "optB88-vdW": [-102.74, -117.7, -120.64, -123.51], "RPBE": [-106.39, -121.35, -124.29, -127.16]}, "agreement": "The functionals agree on the sign at 300 °C, where they differ by up to 3.81 eV, or 3% of its mean size.", "by_other_methods": {"about": "Enthalpy at 298 K, partly from measurement. The gases and the solid's free atoms are in each method, in Gaussians, with rev-vdW-DF2's vibrations. The atoms condense by their elements' measured enthalpies of sublimation (CRC Handbook, 2000), and a compound forms from its elements in rev-vdW-DF2. It has no spin–orbit coupling, whose lowering of a heavy atom would put deposition further downhill. No rate or simulation uses it. Against the tabulated enthalpies of 12 reductions of gaseous halides and oxides by H₂, the mean absolute error was 0.46 eV (20% of the mean size) in ωB97M-V, 0.55 (23%) in ωB97M(2) and 0.35 (15%) in CCSD(T). So ωB97M-V missed our pass mark (0.5 eV and 15%). On the 26 reactions by which the slabs' methods were checked, the mean absolute error was 0.72 eV (21% of the mean size) in ωB97M-V, 0.85 (25%) in ωB97M(2) and 0.32 (9.4%) in CCSD(T). On the 3 that burn ligands, the mean absolute error was 1.68 eV (2.7% of the mean size) in ωB97M-V, 1.68 (2.7%) in ωB97M(2) and 0.32 (2.1%) in CCSD(T) (on the 1 that gave a value). No scored case had Rh or Ir.", "enthalpy_at_25_°C_eV": {"CCSD(T)": -111.16, "ωB97M-V": -109.49, "ωB97M(2)": -110.8}}}, "doses": [{"dose": "Rh(acac)(cod)", "sum": "Rh(acac)(cod)(g) + 35/4 O* → Rh(s) + 11/4 CCHCHC* + 2 CO2(g) + 27/4 H2O(g)", "steps": [{"step": "Rh(acac)(cod)(g) → Rh(acac)(cod)*", "rev-vdW-DF2": [-2.69, 0.0, 3.7, 3.6, 3.6], "r²SCAN+rVV10": [-3.38, 0.0, 3.7, 3.6, 3.6], "optB88-vdW": [-2.74, 0.0, 3.7, 3.6, 3.6], "RPBE": [0.5, 0.5, -8.7, -7.8, -7.1]}, {"step": "Rh(acac)(cod)* → Rh(cod)* + acac*", "rev-vdW-DF2": [0.01, 0.35, 10.0, 10.7, 11.2], "r²SCAN+rVV10": [0.12, 0.48, 8.7, 9.6, 10.3], "optB88-vdW": [0.04, 0.36, 9.9, 10.6, 11.1], "RPBE": [-0.37, 0.08, 12.9, 13.1, 13.1], "bonds_at_the_saddle": "Rh–O 3.06 Å", "log10_prefactor": 13.8}, {"step": "Rh(cod)* → Rh(cyclo[CH2CH2CHCHCH2CHCHCH])* + H*", "rev-vdW-DF2": [0.12, 0.98, 3.3, 4.9, 6.0], "r²SCAN+rVV10": [0.09, 0.9, 4.1, 5.5, 6.6], "optB88-vdW": [0.18, 1.06, 2.4, 4.2, 5.4], "RPBE": [0.2, 1.36, -0.8, 1.5, 3.2], "bonds_at_the_saddle": "C–H 1.18 Å", "log10_prefactor": 13.5}, {"step": "Rh(cyclo[CH2CH2CHCHCH2CHCHCH])* → Rh* + cyclo[CH2CH2CHCHCH2CHCHCH]*", "note": "Its top is the highest of several saddles.", "rev-vdW-DF2": [0.19, 1.14, 1.4, 3.3, 4.5], "r²SCAN+rVV10": [-0.02, 1.01, 2.8, 4.4, 5.5], "optB88-vdW": [0.3, 1.21, 0.6, 2.6, 4.0], "RPBE": [1.02, 1.96, -7.3, -4.0, -1.6], "bonds_at_the_saddle": "Rh–C 2.02 Å", "log10_prefactor": 13.3}, {"step": "cyclo[CH2CH2CHCHCH2CHCHCH]* → cyclo[CH2CHCHCHCH2CHCHCH]* + H*", "rev-vdW-DF2": [-0.43, 0.4, 9.9, 10.5, 10.9], "r²SCAN+rVV10": [-0.5, 0.38, 10.1, 10.6, 11.0], "optB88-vdW": [-0.34, 0.5, 8.9, 9.6, 10.2], "RPBE": [-0.25, 0.55, 8.4, 9.2, 9.8], "bonds_at_the_saddle": "C–H 1.48 Å", "log10_prefactor": 14.0}, {"step": "cyclo[CH2CHCHCHCH2CHCHCH]* → cyclo[CCHCH2CHCHCHCH2CH]* + H*", "rev-vdW-DF2": [0.06, 0.55, 8.6, 9.4, 10.0], "r²SCAN+rVV10": [0.03, 0.55, 8.5, 9.3, 9.9], "optB88-vdW": [0.13, 0.62, 7.8, 8.7, 9.4], "RPBE": [0.11, 0.61, 7.9, 8.8, 9.5], "bonds_at_the_saddle": "C–H 1.62 Å", "log10_prefactor": 14.2}, {"step": "cyclo[CCHCH2CHCHCHCH2CH]* → cyclo[CCCH2CHCHCHCH2CH]* + H*", "rev-vdW-DF2": [-0.12, 0.45, 9.4, 10.1, 10.5], "r²SCAN+rVV10": [-0.14, 0.46, 9.3, 10.0, 10.4], "optB88-vdW": [-0.06, 0.51, 8.8, 9.5, 10.1], "RPBE": [-0.08, 0.5, 8.9, 9.6, 10.1], "bonds_at_the_saddle": "C–H 1.57 Å", "log10_prefactor": 14.0}, {"step": "cyclo[CCCH2CHCHCHCH2CH]* → cyclo[CCCH2CHCHCCH2CH]* + H*", "rev-vdW-DF2": [-0.08, 0.58, 8.2, 9.0, 9.6], "r²SCAN+rVV10": [-0.11, 0.59, 8.0, 8.9, 9.5], "optB88-vdW": [0.08, 0.73, 6.6, 7.7, 8.5], "RPBE": [0.13, 0.79, 6.0, 7.2, 8.1], "bonds_at_the_saddle": "C–H 1.52 Å", "log10_prefactor": 14.1}, {"step": "cyclo[CCCH2CHCHCCH2CH]* → cyclo[CCCH2CHCHCCHCH]* + H*", "rev-vdW-DF2": [-0.29, 0.53, 9.0, 9.7, 10.3], "r²SCAN+rVV10": [-0.36, 0.49, 9.4, 10.1, 10.6], "optB88-vdW": [-0.18, 0.66, 7.6, 8.6, 9.3], "RPBE": [-0.19, 0.64, 7.9, 8.8, 9.5], "bonds_at_the_saddle": "C–H 1.49 Å", "log10_prefactor": 14.4}, {"step": "cyclo[CCCH2CHCHCCHCH]* → cyclo[CCCHCHCCHCHCH]* + H*", "rev-vdW-DF2": [-0.32, 0.69, 7.0, 8.1, 8.8], "r²SCAN+rVV10": [-0.42, 0.64, 7.4, 8.4, 9.2], "optB88-vdW": [-0.28, 0.76, 6.1, 7.4, 8.3], "RPBE": [-0.28, 0.75, 6.2, 7.5, 8.3], "bonds_at_the_saddle": "C–H 1.48 Å", "log10_prefactor": 14.1}, {"step": "cyclo[CCCHCHCCHCHCH]* → CCHCHCHCCHCHC*", "rev-vdW-DF2": [-0.56, 0.98, 3.1, 4.8, 6.1], "r²SCAN+rVV10": [-0.74, 0.96, 3.2, 4.9, 6.2], "optB88-vdW": [-0.52, 1.02, 2.5, 4.4, 5.7], "RPBE": [-0.53, 1.0, 2.8, 4.6, 5.9], "bonds_at_the_saddle": "C–C 1.95 Å", "log10_prefactor": 13.4}, {"step": "acac* → CH3C(O)CHC(CH2)O* + H*", "rev-vdW-DF2": [-0.29, 0.39, 10.5, 11.1, 11.4], "r²SCAN+rVV10": [-0.41, 0.32, 11.2, 11.6, 11.9], "optB88-vdW": [-0.25, 0.46, 9.8, 10.4, 10.9], "RPBE": [-0.26, 0.43, 10.1, 10.7, 11.2], "bonds_at_the_saddle": "C–H 1.42 Å", "log10_prefactor": 14.5}, {"step": "CH3C(O)CHC(CH2)O* → CH2C(O)CHC(CH2)O* + H*", "rev-vdW-DF2": [-0.4, 0.26, 10.7, 10.9, 11.1], "r²SCAN+rVV10": [-0.52, 0.2, 11.3, 11.4, 11.6], "optB88-vdW": [-0.29, 0.39, 9.3, 9.8, 10.2], "RPBE": [-0.12, 0.52, 7.9, 8.7, 9.2], "bonds_at_the_saddle": "C–H 1.44 Å", "log10_prefactor": 13.2}, {"step": "CH2C(O)CHC(CH2)O* → CH2C(O)CHC(CH)O* + H*", "rev-vdW-DF2": [0.54, 1.13, 3.2, 5.1, 6.4], "r²SCAN+rVV10": [0.63, 1.24, 2.0, 4.1, 5.5], "optB88-vdW": [0.62, 1.2, 2.4, 4.4, 5.8], "RPBE": [0.38, 0.99, 4.7, 6.3, 7.4], "bonds_at_the_saddle": "C–H 1.58 Å", "log10_prefactor": 15.0}, {"step": "CH2C(O)CHC(CH)O* → CH2C(O)CHCO* + CH*", "rev-vdW-DF2": [-0.68, 0.52, 7.8, 8.7, 9.4], "r²SCAN+rVV10": [-0.86, 0.52, 7.8, 8.7, 9.4], "optB88-vdW": [-0.59, 0.6, 7.0, 8.1, 8.8], "RPBE": [-0.45, 0.65, 6.4, 7.6, 8.4], "bonds_at_the_saddle": "C–C 1.82 Å", "log10_prefactor": 13.3}, {"step": "CCHCHCHCCHCHC* → CHCHCHC* + CCHCHC*", "rev-vdW-DF2": [0.26, 1.37, -0.4, 2.1, 3.9], "r²SCAN+rVV10": [0.2, 1.45, -1.3, 1.3, 3.2], "optB88-vdW": [0.35, 1.34, -0.1, 2.3, 4.1], "RPBE": [0.24, 1.23, 1.1, 3.3, 4.9], "bonds_at_the_saddle": "C–C 1.98 Å", "log10_prefactor": 14.1}, {"step": "CH2C(O)CHCO* → CH2C(CH)O* + CO*", "rev-vdW-DF2": [-0.26, 0.82, 5.4, 6.9, 7.9], "r²SCAN+rVV10": [-0.28, 0.91, 4.4, 6.1, 7.3], "optB88-vdW": [-0.23, 0.81, 5.5, 7.0, 8.0], "RPBE": [-0.44, 0.6, 7.7, 8.8, 9.6], "bonds_at_the_saddle": "C–C 1.83 Å", "log10_prefactor": 14.1}, {"step": "CH2C(CH)O* → CH2C(C)O* + H*", "rev-vdW-DF2": [-0.1, 0.45, 10.3, 10.9, 11.4], "r²SCAN+rVV10": [-0.17, 0.56, 9.1, 10.0, 10.6], "optB88-vdW": [-0.02, 0.47, 10.1, 10.8, 11.3], "RPBE": [-0.04, 0.23, 12.6, 12.9, 13.1], "bonds_at_the_saddle": "C–H 1.55 Å", "log10_prefactor": 14.9}, {"step": "CH2C(C)O* → CH2CO* + C*", "rev-vdW-DF2": [-0.29, 0.55, 8.4, 9.3, 10.0], "r²SCAN+rVV10": [-0.39, 0.65, 7.3, 8.5, 9.3], "optB88-vdW": [-0.27, 0.54, 8.5, 9.4, 10.1], "RPBE": [-0.27, 0.39, 10.1, 10.8, 11.2], "bonds_at_the_saddle": "C–C 1.99 Å", "log10_prefactor": 14.2}, {"step": "CHCHCHC* → CCHCHC* + H*", "rev-vdW-DF2": [-0.25, 0.33, 10.8, 11.2, 11.5], "r²SCAN+rVV10": [-0.31, 0.3, 11.0, 11.4, 11.7], "optB88-vdW": [-0.21, 0.38, 10.2, 10.7, 11.1], "RPBE": [-0.23, 0.36, 10.4, 10.9, 11.3], "bonds_at_the_saddle": "C–H 1.57 Å", "log10_prefactor": 14.1}, {"step": "CH2CO* → CHCO* + H*", "rev-vdW-DF2": [-0.17, 0.5, 9.6, 10.3, 10.8], "r²SCAN+rVV10": [-0.14, 0.56, 8.9, 9.7, 10.3], "optB88-vdW": [-0.12, 0.55, 9.0, 9.8, 10.4], "RPBE": [-0.26, 0.4, 10.6, 11.2, 11.6], "bonds_at_the_saddle": "C–H 1.54 Å", "log10_prefactor": 14.7}, {"step": "CHCO* → CO* + CH*", "rev-vdW-DF2": [-1.19, 0.24, 11.0, 11.4, 11.7], "r²SCAN+rVV10": [-1.33, 0.2, 11.4, 11.8, 12.0], "optB88-vdW": [-1.13, 0.32, 10.1, 10.7, 11.0], "RPBE": [-1.11, 0.31, 10.2, 10.8, 11.1], "bonds_at_the_saddle": "C–C 1.59 Å", "log10_prefactor": 13.5}, {"step": "Rh* → Rh(s)", "reaction_energy_eV": {"rev-vdW-DF2": -1.55, "r²SCAN+rVV10": -1.62, "optB88-vdW": -1.47, "RPBE": -1.36}}, {"step": "CO* + O* → CO2*", "times": "2", "rev-vdW-DF2": [0.95, 1.43, -2.1, 0.6, 2.5], "r²SCAN+rVV10": [1.12, 1.54, -3.2, -0.3, 1.7], "optB88-vdW": [0.86, 1.39, -1.6, 1.0, 2.9], "RPBE": [0.38, 1.36, -1.2, 1.3, 3.1], "bonds_at_the_saddle": "O–C 1.78 Å", "log10_prefactor": 13.2}, {"step": "CO2* → CO2(g)", "times": "2", "rev-vdW-DF2": [0.17, 0.17, 12.3, 12.4, 12.5], "r²SCAN+rVV10": [0.27, 0.27, 11.3, 11.6, 11.8], "optB88-vdW": [0.23, 0.23, 11.7, 11.9, 12.1], "RPBE": [-0.11, 0.0, 13.0, 13.1, 13.1], "log10_prefactor": 14.0}, {"step": "2 CH* → C2H2*", "times": "3/4", "rev-vdW-DF2": [0.46, 1.14, 0.6, 2.8, 4.3], "r²SCAN+rVV10": [0.57, 1.21, -0.1, 2.1, 3.7], "optB88-vdW": [0.4, 1.13, 0.7, 2.9, 4.4], "RPBE": [0.4, 1.13, 0.8, 2.9, 4.4], "bonds_at_the_saddle": "C–C 2.31 Å", "log10_prefactor": 12.8}, {"step": "C2H2* → CHC* + H*", "times": "3/4", "rev-vdW-DF2": [0.27, 0.97, 4.6, 6.2, 7.3], "r²SCAN+rVV10": [0.17, 0.93, 5.1, 6.6, 7.7], "optB88-vdW": [0.4, 1.09, 3.3, 5.1, 6.4], "RPBE": [0.39, 1.09, 3.3, 5.1, 6.4], "bonds_at_the_saddle": "C–H 1.61 Å", "log10_prefactor": 14.7}, {"step": "C* + H* → CH*", "times": "1/4", "rev-vdW-DF2": [-0.28, 0.74, 5.5, 6.9, 7.8], "r²SCAN+rVV10": [-0.17, 0.82, 4.7, 6.2, 7.3], "optB88-vdW": [-0.35, 0.74, 5.5, 6.9, 7.9], "RPBE": [-0.37, 0.73, 5.6, 7.0, 8.0], "bonds_at_the_saddle": "C–H 1.61 Å", "log10_prefactor": 13.4}, {"step": "CHC* + CH* → CHCHC*", "times": "3/4", "rev-vdW-DF2": [0.07, 1.21, 0.1, 2.3, 3.9], "r²SCAN+rVV10": [0.16, 1.35, -1.4, 1.2, 2.9], "optB88-vdW": [0.0, 1.17, 0.5, 2.7, 4.2], "RPBE": [0.01, 1.19, 0.3, 2.5, 4.1], "bonds_at_the_saddle": "C–C 2.00 Å", "log10_prefactor": 13.0}, {"step": "CHCHC* + C* → CCHCHC*", "times": "3/4", "rev-vdW-DF2": [-0.54, 0.99, 2.3, 4.2, 5.5], "r²SCAN+rVV10": [-0.39, 1.15, 0.7, 2.8, 4.3], "optB88-vdW": [-0.56, 1.0, 2.2, 4.1, 5.4], "RPBE": [-0.59, 0.99, 2.4, 4.2, 5.5], "bonds_at_the_saddle": "C–C 2.08 Å", "log10_prefactor": 12.9}, {"step": "H* + O* → OH*", "times": "27/2", "rev-vdW-DF2": [0.29, 1.29, 0.6, 2.9, 4.5], "r²SCAN+rVV10": [0.29, 1.4, -0.6, 1.9, 3.7], "optB88-vdW": [0.25, 1.3, 0.4, 2.8, 4.4], "RPBE": [0.3, 1.27, 0.8, 3.1, 4.7], "bonds_at_the_saddle": "O–H 1.36 Å", "log10_prefactor": 14.2}, {"step": "2 OH* → H2O* + O*", "times": "27/4", "rev-vdW-DF2": [-0.26, 0.11, 12.1, 12.2, 12.2], "r²SCAN+rVV10": [-0.11, 0.26, 10.5, 10.9, 11.1], "optB88-vdW": [-0.26, 0.11, 12.1, 12.2, 12.2], "RPBE": [-0.53, 0.0, 13.0, 13.1, 13.1], "bonds_at_the_saddle": "O–H 1.32 Å, H–O 1.14 Å", "log10_prefactor": 13.2}, {"step": "H2O* → H2O(g)", "times": "27/4", "rev-vdW-DF2": [0.5, 0.5, 10.1, 10.8, 11.3], "r²SCAN+rVV10": [0.64, 0.64, 8.6, 9.6, 10.2], "optB88-vdW": [0.51, 0.51, 10.0, 10.7, 11.2], "RPBE": [0.08, 0.08, 13.0, 13.1, 13.1], "log10_prefactor": 15.2}]}, {"dose": "H2O2", "sum": "11/4 CCHCHC* + 67/2 H2O2(g) → 11 CO2(g) + 145/4 H2O(g) + 35/4 O*", "steps": [{"step": "H2O2(g) → H2O2*", "times": "67/2", "rev-vdW-DF2": [-0.63, 0.0, 5.1, 5.1, 5.1], "r²SCAN+rVV10": [-0.79, 0.0, 5.1, 5.1, 5.1], "optB88-vdW": [-0.66, 0.0, 5.1, 5.1, 5.1], "RPBE": [-0.07, 0.0, 3.1, 3.1, 3.2]}, {"step": "H2O2* → 2 OH*", "times": "67/2", "rev-vdW-DF2": [-2.84, 0.04, 12.0, 12.1, 12.1], "r²SCAN+rVV10": [-3.21, 0.04, 12.0, 12.0, 12.1], "optB88-vdW": [-2.83, 0.03, 12.0, 12.1, 12.1], "RPBE": [-2.35, 0.1, 11.3, 11.5, 11.6], "bonds_at_the_saddle": "O–O 1.52 Å", "log10_prefactor": 12.4}, {"step": "2 OH* → H2O* + O*", "times": "145/4", "values": "as above"}, {"step": "CCHCHC* + O* → CCHCHCO*", "times": "11/4", "rev-vdW-DF2": [0.0, 1.73, -4.7, -1.5, 0.8], "r²SCAN+rVV10": [0.07, 1.94, -6.9, -3.3, -0.8], "optB88-vdW": [-0.02, 1.65, -3.8, -0.8, 1.4], "RPBE": [-0.1, 1.61, -3.4, -0.4, 1.7], "bonds_at_the_saddle": "C–O 1.89 Å", "log10_prefactor": 13.8}, {"step": "CCHCHCO* → CHCHC* + CO*", "times": "11/4", "rev-vdW-DF2": [-0.43, 0.87, 4.9, 6.5, 7.6], "r²SCAN+rVV10": [-0.47, 0.92, 4.3, 6.0, 7.2], "optB88-vdW": [-0.42, 0.87, 4.9, 6.5, 7.6], "RPBE": [-0.56, 0.68, 6.9, 8.1, 9.0], "bonds_at_the_saddle": "C–C 1.80 Å", "log10_prefactor": 14.1}, {"step": "CHCHC* → CCHC* + H*", "times": "11/4", "rev-vdW-DF2": [0.23, 0.75, 6.4, 7.6, 8.4], "r²SCAN+rVV10": [0.19, 0.75, 6.4, 7.6, 8.4], "optB88-vdW": [0.32, 0.84, 5.5, 6.8, 7.8], "RPBE": [0.29, 0.81, 5.8, 7.1, 8.0], "bonds_at_the_saddle": "C–H 1.63 Å", "log10_prefactor": 14.2}, {"step": "CCHC* → CHC* + C*", "times": "11/4", "rev-vdW-DF2": [-0.02, 1.13, 2.1, 4.2, 5.6], "r²SCAN+rVV10": [-0.18, 1.13, 2.2, 4.2, 5.6], "optB88-vdW": [0.04, 1.13, 2.2, 4.2, 5.6], "RPBE": [0.07, 1.18, 1.6, 3.7, 5.2], "bonds_at_the_saddle": "C–C 2.15 Å", "log10_prefactor": 14.1}, {"step": "CHC* → CH* + C*", "times": "11/4", "rev-vdW-DF2": [-0.45, 0.87, 3.6, 5.2, 6.3], "r²SCAN+rVV10": [-0.57, 0.85, 3.9, 5.4, 6.5], "optB88-vdW": [-0.45, 0.86, 3.7, 5.2, 6.3], "RPBE": [-0.42, 0.87, 3.6, 5.1, 6.3], "bonds_at_the_saddle": "C–C 2.29 Å", "log10_prefactor": 12.8}, {"step": "H2O* → H2O(g)", "times": "145/4", "values": "as above"}, {"step": "CH* → C* + H*", "times": "11/4", "rev-vdW-DF2": [0.28, 1.03, 3.5, 5.2, 6.4], "r²SCAN+rVV10": [0.17, 0.98, 3.9, 5.6, 6.8], "optB88-vdW": [0.35, 1.09, 2.8, 4.6, 5.9], "RPBE": [0.37, 1.1, 2.7, 4.5, 5.9], "bonds_at_the_saddle": "C–H 1.61 Å", "log10_prefactor": 14.2}, {"step": "C* + O* → CO*", "times": "33/4", "rev-vdW-DF2": [-0.96, 1.84, -6.1, -2.7, -0.3], "r²SCAN+rVV10": [-0.79, 2.03, -8.2, -4.4, -1.8], "optB88-vdW": [-1.0, 1.84, -6.1, -2.7, -0.3], "RPBE": [-1.24, 1.8, -5.7, -2.4, 0.0], "bonds_at_the_saddle": "C–O 1.86 Å", "log10_prefactor": 13.5}, {"step": "CO* + O* → CO2*", "times": "11", "values": "as above"}, {"step": "CO2* → CO2(g)", "times": "11", "values": "as above"}, {"step": "H* + O* → OH*", "times": "11/2", "values": "as above"}]}]}, "competing_reactions": {"fastest_steps_of_each_reactant_and_ligand": {"Rh(acac)(cod)*": [{"step": "Rh(acac)(cod)* → Rh(cod)* + acac*", "values": "as above"}, {"step": "Rh(acac)(cod)* → Rh(CH3C(O)CHC(CH2)O)(cod)* + H*", "rev-vdW-DF2": [-0.3, 0.44, 9.5, 10.1, 10.5], "r²SCAN+rVV10": [-0.43, 0.38, 10.1, 10.6, 11.0], "optB88-vdW": [-0.22, 0.55, 8.4, 9.2, 9.8], "RPBE": [-0.17, 0.55, 8.3, 9.1, 9.7], "bonds_at_the_saddle": "C–H 1.40 Å", "log10_prefactor": 14.0}, {"step": "Rh(acac)(cod)* → Rh(cyclo[CH2CH2CHCHCH2CHCHCH])(acac)* + H*", "rev-vdW-DF2": [-0.28, 0.74, 6.5, 7.6, 8.4], "r²SCAN+rVV10": [-0.43, 0.71, 6.8, 7.8, 8.6], "optB88-vdW": [-0.13, 0.89, 4.9, 6.2, 7.2], "RPBE": [0.23, 1.06, 3.1, 4.8, 6.0], "bonds_at_the_saddle": "C–H 1.54 Å", "log10_prefactor": 14.1}, {"step": "Rh(acac)(cod)* → Rh(acac)(cod)(g)", "rev-vdW-DF2": [2.69, 2.69, -8.6, -3.6, -0.1], "r²SCAN+rVV10": [3.38, 3.38, -16.0, -9.6, -5.2], "optB88-vdW": [2.74, 2.74, -9.2, -4.1, -0.5], "RPBE": [-0.5, 0.0, 13.0, 13.1, 13.1], "log10_prefactor": 20.0}], "H2O2*": [{"step": "acac* + H2O2* → Hacac* + OOH*", "note": "Its top isn't a converged saddle, but is held where a learned potential's was.", "rev-vdW-DF2": [-0.15, 0.0, 13.0, 12.9, 12.8], "r²SCAN+rVV10": [-0.07, 0.0, 12.8, 12.7, 12.6], "optB88-vdW": [-0.13, 0.0, 13.0, 13.1, 13.0], "RPBE": [-0.04, 0.06, 12.1, 12.1, 12.1], "log10_prefactor": 12.9}, {"step": "H2O2* → 2 OH*", "values": "as above"}, {"step": "H2O2* → H2O2(g)", "rev-vdW-DF2": [0.63, 0.63, 9.1, 10.2, 10.9], "r²SCAN+rVV10": [0.79, 0.79, 7.4, 8.8, 9.7], "optB88-vdW": [0.66, 0.66, 8.9, 9.9, 10.7], "RPBE": [0.07, 0.07, 13.0, 13.1, 13.1], "log10_prefactor": 15.7}], "acac*": [{"step": "acac* + H2O2* → Hacac* + OOH*", "values": "as above"}, {"step": "acac* → CH3C(O)CHC(CH2)O* + H*", "values": "as above"}, {"step": "acac* + O* → CH3C(O)CHC(CH2)O* + OH*", "rev-vdW-DF2": [0.0, 1.11, 3.2, 5.0, 6.3], "r²SCAN+rVV10": [-0.12, 1.1, 3.3, 5.1, 6.4], "optB88-vdW": [0.01, 1.17, 2.5, 4.4, 5.8], "RPBE": [0.04, 1.17, 2.6, 4.5, 5.9], "bonds_at_the_saddle": "C–H 1.43 Å, H–O 1.35 Å", "log10_prefactor": 14.8}], "cod*": [{"step": "cod* → cyclo[CH2CH2CHCHCH2CHCHCH]* + H*", "rev-vdW-DF2": [-0.63, 0.23, 11.5, 11.7, 11.9], "r²SCAN+rVV10": [-0.7, 0.22, 11.5, 11.7, 11.9], "optB88-vdW": [-0.54, 0.31, 10.6, 11.0, 11.3], "RPBE": [-0.46, 0.35, 10.1, 10.6, 11.0], "bonds_at_the_saddle": "C–H 1.33 Å", "log10_prefactor": 13.7}, {"step": "cod* + O* → cyclo[CH2CH2CHCHCH2CHCHCH]* + OH*", "rev-vdW-DF2": [-0.34, 1.02, 3.6, 5.3, 6.5], "r²SCAN+rVV10": [-0.41, 1.09, 2.9, 4.7, 6.0], "optB88-vdW": [-0.29, 1.12, 2.6, 4.4, 5.8], "RPBE": [-0.16, 1.18, 1.9, 3.9, 5.3], "bonds_at_the_saddle": "C–H 1.42 Å, H–O 1.44 Å", "log10_prefactor": 14.3}, {"step": "cod* → cod(g)", "rev-vdW-DF2": [2.06, 2.06, -3.5, 0.4, 3.1], "r²SCAN+rVV10": [2.57, 2.57, -9.0, -4.1, -0.8], "optB88-vdW": [1.95, 1.95, -2.3, 1.3, 3.9], "RPBE": [-0.06, 0.0, 13.0, 13.1, 13.1], "log10_prefactor": 18.5}]}, "the_precursor_alone": {"about": "One dose and purge of the precursor on the clean face at 400 °C, in rev-vdW-DF2's simulation.", "gases_given_off_less_taken_up_per_nm2": {"H2(g)": 11, "CO(g)": 3.3, "Rh(acac)(cod)(g)": -1.7}, "left_on_each_nm2": {"CCHCHC*": 2.9, "CCHCHCHC*": 1.4}, "one_of_its_routes": "Rh(acac)(cod)(g) → Rh(s) + CCHCHCHC* + 3/2 CCHCHC* + 2 CO(g) + 13/2 H2(g)", "steps": [{"step": "Rh(acac)(cod)(g) → Rh(acac)(cod)*", "values": "as above"}, {"step": "Rh(acac)(cod)* → Rh(cod)* + acac*", "values": "as above"}, {"step": "Rh(cod)* → Rh(cyclo[CH2CH2CHCHCH2CHCHCH])* + H*", "values": "as above"}, {"step": "Rh(cyclo[CH2CH2CHCHCH2CHCHCH])* → Rh* + cyclo[CH2CH2CHCHCH2CHCHCH]*", "values": "as above"}, {"step": "cyclo[CH2CH2CHCHCH2CHCHCH]* → cyclo[CH2CHCHCHCH2CHCHCH]* + H*", "values": "as above"}, {"step": "cyclo[CH2CHCHCHCH2CHCHCH]* → cyclo[CCHCH2CHCHCHCH2CH]* + H*", "values": "as above"}, {"step": "cyclo[CCHCH2CHCHCHCH2CH]* → cyclo[CCCH2CHCHCHCH2CH]* + H*", "values": "as above"}, {"step": "cyclo[CCCH2CHCHCHCH2CH]* → cyclo[CCCH2CHCHCCH2CH]* + H*", "values": "as above"}, {"step": "cyclo[CCCH2CHCHCCH2CH]* → cyclo[CCCH2CHCHCCHCH]* + H*", "values": "as above"}, {"step": "cyclo[CCCH2CHCHCCHCH]* → cyclo[CCCHCHCCHCHCH]* + H*", "values": "as above"}, {"step": "cyclo[CCCHCHCCHCHCH]* → CCHCHCHCCHCHC*", "values": "as above"}, {"step": "acac* → CH3C(O)CHC(CH2)O* + H*", "values": "as above"}, {"step": "CH3C(O)CHC(CH2)O* → CH2C(O)CHC(CH2)O* + H*", "values": "as above"}, {"step": "CH2C(O)CHC(CH2)O* → CH2C(O)CHC(CH)O* + H*", "values": "as above"}, {"step": "CH2C(O)CHC(CH)O* → CH2C(O)CHCO* + CH*", "values": "as above"}, {"step": "CCHCHCHCCHCHC* → CCHCHCHC* + CHCHC*", "rev-vdW-DF2": [0.22, 1.32, 0.3, 2.7, 4.4], "r²SCAN+rVV10": [0.16, 1.37, -0.3, 2.2, 4.0], "optB88-vdW": [0.2, 1.28, 0.7, 3.0, 4.7], "RPBE": [0.06, 1.23, 1.3, 3.5, 5.1], "bonds_at_the_saddle": "C–C 2.01 Å", "log10_prefactor": 14.3}, {"step": "CH2C(O)CHCO* → CH2C(CH)O* + CO*", "values": "as above"}, {"step": "CH2C(CH)O* → CH2C(C)O* + H*", "values": "as above"}, {"step": "CH2C(C)O* → CH2CO* + C*", "values": "as above"}, {"step": "CH2CO* → CHCO* + H*", "values": "as above"}, {"step": "CHCO* → CO* + CH*", "values": "as above"}, {"step": "CO* → CO(g)", "times": "2", "rev-vdW-DF2": [2.1, 2.1, -5.7, -1.9, 0.7], "r²SCAN+rVV10": [2.3, 2.3, -7.8, -3.7, -0.8], "optB88-vdW": [2.0, 2.0, -4.6, -1.0, 1.5], "RPBE": [1.58, 1.58, -0.2, 2.7, 4.6], "log10_prefactor": 16.6}, {"step": "2 CH* → C2H2*", "times": "1/2", "values": "as above"}, {"step": "C2H2* → CHC* + H*", "times": "1/2", "values": "as above"}, {"step": "CHC* + CH* → CHCHC*", "times": "1/2", "values": "as above"}, {"step": "CHCHC* + CH* → CHCHCHC*", "times": "1/2", "rev-vdW-DF2": [0.0, 0.92, 3.0, 4.7, 5.9], "r²SCAN+rVV10": [0.09, 1.05, 1.6, 3.6, 5.0], "optB88-vdW": [0.0, 0.94, 2.7, 4.5, 5.7], "RPBE": [0.01, 0.95, 2.7, 4.5, 5.7], "bonds_at_the_saddle": "C–C 1.94 Å", "log10_prefactor": 12.8}, {"step": "CHCHCHC* → CCHCHC* + H*", "times": "1/2", "values": "as above"}, {"step": "CHCHC* + C* → CCHCHC*", "values": "as above"}, {"step": "2 H* → H2*, with no saddle by assumption", "times": "13/2", "note": "Many starts of H2* fell apart as they relaxed on the learned potential PET-MAD, so the simulation lets it split and rejoin with no saddle, beside any path that has one. DFT didn't test that.", "reaction_energy_eV": {"rev-vdW-DF2": 0.57, "r²SCAN+rVV10": 0.62, "optB88-vdW": 0.53, "RPBE": 0.53}}, {"step": "H2* → H2(g)", "times": "13/2", "rev-vdW-DF2": [0.47, 0.47, 9.4, 10.2, 10.7], "r²SCAN+rVV10": [0.65, 0.65, 7.4, 8.6, 9.3], "optB88-vdW": [0.39, 0.39, 10.3, 10.9, 11.3], "RPBE": [0.22, 0.22, 12.0, 12.3, 12.6], "log10_prefactor": 14.3}, {"step": "Rh* → Rh(s)", "values": "as above"}]}, "by_thermodynamics": {"about": "Each reactant's most favourable overall reaction by itself or with the film, whatever its rate, among the calculated solids and this network's gases, by rev-vdW-DF2's free energy at 300 °C.", "Rh(acac)(cod)": {"reaction": "Rh(acac)(cod)(g) → Rh(s) + 29/4 C(s) + CO2(g) + 19/4 CH4(g)", "electronic energy, and free energy at 200, 300 and 400 °C with each gas at 1 bar, in eV": {"rev-vdW-DF2": [-4.42, -7.87, -8.51, -9.13], "r²SCAN+rVV10": [-4.42, -7.87, -8.51, -9.14], "optB88-vdW": [-4.48, -7.93, -8.57, -9.19], "RPBE": [-4.36, -7.81, -8.45, -9.07]}, "agreement": "The functionals agree on the sign at 300 °C, where they differ by up to 0.12 eV, or 1% of its mean size."}, "H2O2": {"reaction": "1/2 Rh(s) + H2O2(g) → 1/2 RhO2(s) + H2O(g)", "electronic energy, and free energy at 200, 300 and 400 °C with each gas at 1 bar, in eV": {"rev-vdW-DF2": [-2.43, -2.3, -2.27, -2.24], "r²SCAN+rVV10": [-2.66, -2.53, -2.5, -2.47], "optB88-vdW": [-2.54, -2.41, -2.38, -2.35], "RPBE": [-2.05, -1.92, -1.89, -1.86]}, "agreement": "The functionals agree on the sign at 300 °C, where they differ by up to 0.61 eV, or 27% of its mean size."}}, "decomposition_in_the_gas": {"method": "Single points in Gaussian bases in our DFT code, on PBE0-D3(BJ) structures, for the single steps that a search with the learned potential OrbMol-v2 found likeliest. Saddles have transition-state theory's rates, and bonds that break without one a ceiling, from rejoining at every collision. The rates are for 10 Pa of the vapour in 100 Pa of N2, and are forward ones alone, so less is lost where the products rejoin. Surfaces, chains and routes of several steps aren't counted, and can be far faster. Against 5 measured rates of silanes' and aluminium alkyls' eliminations at high pressure, the rates were off by a mean factor of 18.1 in ωB97M-V, 19.8 in PBE0-D3(BJ) and 86.0 in r²SCAN-D4. As free-energy barriers, in ωB97M-V, 8 differences between them of over 0.2 eV (0.68 on average) were 29% off, and 100% had the right sign. So ωB97M-V missed our pass mark (tenfold, with differences under 50% off and 85% right in sign). No transition metal's rate was checked, nor the slowing at low pressure. These rates aren't in the simulation.", "Rh(acac)(cod)": {"fastest_at_400_°C": "Rh(acac)(cod) → Rh(CH3)(cod) + CH3C(O)CHCO", "doubts": ["A cyclic diene can pass its hydrogens to the metal and on to another ligand, or lose them as H2, in several steps, which the total lacks."], "log10 of a ceiling on the calculated channels' forward rate per second at 200, 300 and 400 °C": {"ωB97M-V": [-12.1, -6.2, -2.0], "PBE0-D3(BJ)": [-12.2, -6.2, -2.1], "r²SCAN-D4": [-12.0, -6.1, -1.9], "ωB97M(2)": [-13.1, -7.0, -2.7], "CCSD(T)": [-12.6, -6.6, -2.4]}}, "H2O2": {"fastest_at_400_°C": "H2O2 → 2 OH", "doubts": ["The total lacks H2O2 → H2 + O2, which has no rate but may be faster."], "log10 of a ceiling on the calculated channels' forward rate per second at 200, 300 and 400 °C": {"ωB97M-V": [-11.9, -8.1, -5.5], "PBE0-D3(BJ)": [-11.1, -7.5, -4.9], "r²SCAN-D4": [-10.5, -7.0, -4.5], "ωB97M(2)": [-12.1, -8.3, -5.6], "CCSD(T)": [-11.5, -7.8, -5.2]}}}}, "simulated_growth": {"about": "Simulated every 25 °C. Growth is the metal's atoms a nm² in the last cycle, and counts from 0.15. It's unlimited, as in chemical vapour deposition, if it's over 30 or if a dose of the precursor by itself still deposits over a quarter as much after 200 to 1,900 s of it, on the shared steps, which lack any traps or routes that this cycle's add. That deposit may then still be changing, by tenfold or more. What one reactant deposits otherwise is named at about that share, and etching is a net loss of the metal. Such rates assume an endless supply of gas. Self-limited growth needn't be saturated, since the cycle may clear the residues that stop a reactant by itself. A window is where growth is self-limited, the metal's share of the deposit is within 9 at.% of the film's, the precursor doesn't go on depositing with its residues, and no foreign solid is named. One is named only if it's favoured at the end of every dose (in unlimited growth, of the precursor's), among the elements and the incomplete set of compounds, nearly all binary, that were calculated. The face also has to hold over one atom a nm² of each of its foreign elements, even if only in whole ligands, so a solid may be favoured within a window too. Of several, the one that gains most for each of its atoms is named, though another may be more stable. Where the cycles swing, and no solid passes that test in all of them, one that passes it in over half of them is named. Wherever growth passed those tests as self-limited, up to five cycles were also run with the precursor's dose 100 times as long, and likewise with that of any co-reactant with Al or Zn. The precursor's part of a deposit is its metal, and that co-reactant's is all the rest. Unless that part was then under 4.5 atoms a nm², or under 7.5 times the usual growth, whole runs followed with the dose 10 and 100 times as long, and one that swings gives its mean. A rise from one length to the next is steep if each usual dose's length adds over 0.15 atoms a nm², and over a quarter of the usual growth. Growth doesn't count as self-limited where that part passes 45 atoms a nm² (80 for the precursor on a metal, with a co-reactant of Si or B, or with one of Al or Zn where the precursor alone deposits under 0.15) with or after a steep rise, even if it then levels off. Where the hundredfold dose gave under 45, but over 13.5 and over 22.5 times the usual growth, a dose 1,000 times as long was run too, which counts only if its own rise is steep. All those runs start from the clean face, which a longer dose can poison sooner, so a rise can be missed. The amounts are given up to 400 °C, and not for the further runs. All four functionals put every checked deposition from a halide, a carbonyl or RuO4 too far uphill, by about half of its enthalpy's mean size, so a lack of growth, or etching, may be false even where they agree.", "doubt": "The precursor's carbon has no sink in the model's main runs, so any that stays shuts the face, and limits the growth by assumption. A lack of deposition by the precursor alone, or a window's upper end, is therefore no sign that it's stable. In the other limit, if its carbon can also become graphite with no barrier, which may be too easy, the precursor alone first goes on depositing at 375 °C in rev-vdW-DF2. Only bare C atoms and chains become graphite, so any other fragments can jam the face, and delay that by over 100 K. At 200 °C in rev-vdW-DF2; 225 to 250 °C in r²SCAN+rVV10 the cycles don't settle, but swing, and their mean is given. Such swings need the model's uniform layer, and may not be real. Whether rev-vdW-DF2 has a window rests on which adsorbates are assumed to crowd each other.", "rev-vdW-DF2": {"outcomes": {"50 to 150 °C": "no growth of Rh, with solid C favoured", "175 to 200 °C": "self-limited growth, with solid C favoured", "225 to 650 °C": "self-limited growth"}, "°C": [100, 150, 200, 250, 300, 350, 400], "Rh in a cycle": [0, 0.14, 0.92, 1.8, 1.7, 1.7, 1.9], "Rh from the precursor alone, with no sink for its carbon": [0, 0, 0, 0, 0, 0, 0], "Rh from the precursor alone, if its residues can form solids, and its carbon graphite, with no barrier": [0, 0, 0, 0, 0, 0, 2.6], "where_the_layer_swings_from_cycle_to_cycle_so_that_the_last_ones'_mean_is_given": "200 °C", "C left in broken ligands by its first dose": [12, 18, 19, 18, 18, 18, 18], "at_150_°C_where_the_cycles_give_no_growth": {"left_on_each_nm2": {"O*": 8.0, "CCHCHC*": 2.5, "RhO(cod)*": 0.54, "C*": 0.36}, "most_limiting_step": "CCHCHC* + O* → CCHCHCO*, in the dose and purge of H2O2. Its barrier on the bare face is 1.73 eV. Made ten times faster both ways, it raises the growth a few cycles later from 0.14 to 0.3, the most of 48 tried that pile up no residue. Over the last 20 of 200 more cycles the mean growth is 0.3 with that haste, and 0.14 without."}}, "r²SCAN+rVV10": {"outcomes": {"50 to 225 °C": "no growth of Rh, with solid C favoured", "250 °C": "self-limited growth, with solid C favoured", "275 to 650 °C": "self-limited growth"}, "°C": [100, 150, 200, 250, 300, 350, 400], "Rh in a cycle": [0, 0, 0, 0.64, 1.7, 1.7, 1.7], "Rh from the precursor alone, with no sink for its carbon": [0, 0, 0, 0, 0, 0, 0], "Rh from the precursor alone, if its residues can form solids, and its carbon graphite, with no barrier": [0.0059, 0, 0, 0, 0, 0, 2.4], "where_the_layer_swings_from_cycle_to_cycle_so_that_the_last_ones'_mean_is_given": "225 to 250 °C", "C left in broken ligands by its first dose": [17, 18, 18, 18, 18, 18, 18], "at_225_°C_where_the_cycles_give_no_growth": {"left_on_each_nm2": {"O*": 7.9, "CCHCHC*": 3.7, "C*": 0.34, "CCHC*": 0.22}}}, "optB88-vdW": {"outcomes": {"50 to 175 °C": "no growth of Rh, with solid C favoured", "200 to 650 °C": "self-limited growth"}, "°C": [100, 150, 200, 250, 300, 350, 400], "Rh in a cycle": [0, 0, 1.9, 1.9, 1.9, 1.9, 2.1], "Rh from the precursor alone, with no sink for its carbon": [0.018, 0, 0, 0, 0, 0, 0], "Rh from the precursor alone, if its residues can form solids, and its carbon graphite, with no barrier": [0.021, 0, 0, 0, 0, 0, 0], "earlier_cycles_that_did_grow_where_the_last_doesn't,_if_ten_or_more": {"175 °C": 12}, "C left in broken ligands by its first dose": [14, 17, 22, 21, 20, 20, 19], "at_175_°C_where_the_cycles_give_no_growth": {"left_on_each_nm2": {"O*": 9.3, "RhO(cod)*": 2.5}, "most_limiting_step": "The face is still slowly filling with C and O, of which the doses remove less than they bring."}}, "RPBE": {"outcomes": {"50 to 125 °C": "no growth of Rh", "150 to 300 °C": "no growth of Rh, with solid RhO2 favoured", "325 to 425 °C": "no growth of Rh", "450 to 650 °C": "etching"}, "°C": [100, 150, 200, 250, 300, 350, 400], "Rh in a cycle": [0, 0, 0, 0, 0, -0.022, -0.084], "Rh from the precursor alone, with no sink for its carbon": [0, 0, 0, 0, 0, 0, 0], "Rh from the precursor alone, if its residues can form solids, and its carbon graphite, with no barrier": [0, 0, 0, 0, 0, 0, 0], "C left in broken ligands by its first dose": [0, 0, 0, 0, 0, 0, 0], "at_400_°C_where_the_cycles_give_no_growth": {"left_on_each_nm2": {"O*": 7.9}}}, "rev-vdW-DF2, if every adsorbate crowds every other": {"50 to 275 °C": "no growth of Rh, with solid C favoured", "300 to 350 °C": "self-limited growth, with solid C favoured", "375 to 425 °C": "no growth of Rh, with solid RhO2 favoured", "450 to 650 °C": "self-limited growth"}}, "one_simulated_cycle": {"about": "Cycle 3 of rev-vdW-DF2's simulation at 325 °C, on each nm². Only the largest amounts are given.", "doses": [{"dose": "Rh(acac)(cod)", "gases_given_off_less_taken_up": {"H2(g)": 9.8, "CO2(g)": 3.2, "Rh(acac)(cod)(g)": -1.7, "H2O(g)": 1.5, "CO(g)": 0.59}, "left_after_its_purge": {"O*": 3.5, "CCHCHC*": 3.2, "CCHCHCHC*": 0.9, "CCHC*": 0.092, "CCHCHCHCCHCHC*": 0.077}}, {"dose": "H2O2", "gases_given_off_less_taken_up": {"H2O(g)": 120, "H2O2(g)": -110, "O2(g)": 34, "CO2(g)": 18, "H2(g)": 2.0, "CO(g)": 0.0057}, "left_after_its_purge": {"O*": 8.6}}]}, "simulated_window_up_to_400_°C": {"rev-vdW-DF2": "225 to 400 °C", "r²SCAN+rVV10": "275 to 400 °C", "optB88-vdW": "200 to 400 °C", "RPBE": "none", "agreement": "The functionals disagree on whether there is one.", "rev-vdW-DF2, if every adsorbate crowds every other": "none", "rev-vdW-DF2, if the steps whose tops weren't found have no barrier": "225 to 400 °C", "what the precursor's own deposition leaves of each window if its carbon can also become graphite with no barrier": {"rev-vdW-DF2": "225 to 350 °C", "r²SCAN+rVV10": "275 to 375 °C", "optB88-vdW": "200 to 400 °C"}, "caveat": "Within rev-vdW-DF2's window, a long dose of the precursor by itself favours solid C. It might go on decomposing on that solid, which the model can't show, so a real window may end far lower.", "solids_within_a_cycle": "At 325 °C rev-vdW-DF2 favours solid C after Rh(acac)(cod), by 0.85 eV an atom; and RhO2 after H2O2, by 0.10 eV an atom. The model keeps such atoms on top, for another dose to remove, so a real film may be less pure, or that solid.", "self-limited growth, without the window's other conditions": {"rev-vdW-DF2": "175 to 400 °C", "r²SCAN+rVV10": "250 to 400 °C", "optB88-vdW": "200 to 400 °C", "RPBE": "none"}}}